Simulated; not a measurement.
{"formula": "Co2GeO4", "space_group": "R-3m", "property": "infrared spectrum", "method": {"name": "r²SCAN+U (U = 2.3 eV on Co), from the harmonic vibrations at Γ and the Born charges, with those charges from Berry phases, and with the electronic permittivity in PBEsol+U (U = 3.32 eV on Co)", "program": "dft", "known_error": "In our tests of r²SCAN on 200 measured infrared and Raman lines of 41 crystals, half of the frequencies were within 1.6% and nine in ten within 7%, soft ones worst, but no intensity was compared with a measurement; none of those tests was on a magnet."}, "notes": ["By symmetry, the optical modes are 4A1g + 5Eg, seen in Raman spectra alone; 6A2u + 8Eu, seen in infrared spectra alone; and 2A1u + A2g, seen in neither.", "Only a few kinds of bond are examined in naming a mode's motion, so it may also stretch others.", "The magnetic order has less symmetry than the atoms, and the modes are averaged over its domains, so any splitting that it causes is left out.", "The lines are at their harmonic, transverse frequencies. Stability away from Γ wasn't calculated. Intensities are areas, averaged over directions and for a mole of the formula as it's written. A relative one has the largest as 100, and is null where symmetry forbids the line. Brackets give the direction of the field that is absorbed. Only the main shares of the kinetic energy are given.", "The remaining notes are on the crystal's structure and ground state.", "In our tests on oxides, the gap in r²SCAN with a U missed measured ones by 0.5 eV on average, and was about as often too wide as too narrow.", "r²SCAN+U can choose the wrong magnetic order, or give one to a crystal that really has none.", "With a U, an order of the d orbitals can distort a crystal far more than it really does."], "structure": {"cell": {"a": 5.897, "c": 14.423}, "sites": [["Co", "3a", 0, 0, 0], ["Co", "9d", 0.5, 0, 0.5], ["Ge", "6c", 0, 0, 0.3756], ["O", "6c", 0, 0, 0.2525], ["O", "18h", 0.1645, 0.8355, 0.5833]], "relaxed_in": "r²SCAN+U (U = 2.3 eV on Co)", "starting_structure": "a calculated one from the Materials Project"}, "values": {"infrared_active_lines": 14, "strongest_line_cm-1": 648, "its_intensity_km_per_mol": 1321, "total_intensity_km_per_mol": 4184, "highest_polar_longitudinal_frequency_cm-1": 743, "lines": [{"frequency_cm-1": 142, "symmetry": "Eu (⊥ c)", "relative_intensity": 0, "raman_active": false, "kinetic_energy": "Co 93%"}, {"frequency_cm-1": 158, "symmetry": "A1u", "relative_intensity": null, "raman_active": false, "kinetic_energy": "Co 92%"}, {"frequency_cm-1": 180, "symmetry": "A2u (∥ c)", "relative_intensity": 0, "raman_active": false, "kinetic_energy": "Co 67%, Ge 21%"}, {"frequency_cm-1": 185, "symmetry": "Eu (⊥ c)", "relative_intensity": 3, "raman_active": false, "kinetic_energy": "Co 68%, Ge 20%"}, {"frequency_cm-1": 204, "symmetry": "Eg", "relative_intensity": null, "raman_active": true, "kinetic_energy": "Ge 74%, O 26%", "motion": "shifts GeO₄ groups"}, {"frequency_cm-1": 205, "symmetry": "A1g", "relative_intensity": null, "raman_active": true, "kinetic_energy": "Ge 74%, O 26%", "motion": "shifts GeO₄ groups"}, {"frequency_cm-1": 208, "symmetry": "Eu (⊥ c)", "relative_intensity": 0, "raman_active": false, "kinetic_energy": "Co 98%"}, {"frequency_cm-1": 276, "symmetry": "A2g", "relative_intensity": null, "raman_active": false, "kinetic_energy": "O 100%", "motion": "turns GeO₄ groups"}, {"frequency_cm-1": 289, "symmetry": "Eg", "relative_intensity": null, "raman_active": true, "kinetic_energy": "O 100%", "motion": "turns GeO₄ groups"}, {"frequency_cm-1": 294, "symmetry": "A2u (∥ c)", "relative_intensity": 22, "raman_active": false, "kinetic_energy": "Co 64%, O 20%, Ge 16%"}, {"frequency_cm-1": 310, "symmetry": "A2u (∥ c)", "relative_intensity": 1, "raman_active": false, "kinetic_energy": "Co 96%"}, {"frequency_cm-1": 312, "symmetry": "Eu (⊥ c)", "relative_intensity": 34, "raman_active": false, "kinetic_energy": "Co 62%, Ge 21%, O 17%"}, {"frequency_cm-1": 314, "symmetry": "Eg", "relative_intensity": null, "raman_active": true, "kinetic_energy": "O 100%", "motion": "bends GeO₄ groups"}, {"frequency_cm-1": 384, "symmetry": "Eu (⊥ c)", "relative_intensity": 0, "raman_active": false, "kinetic_energy": "O 92%", "motion": "turns GeO₄ groups"}, {"frequency_cm-1": 388, "symmetry": "A1u", "relative_intensity": null, "raman_active": false, "kinetic_energy": "O 92%", "motion": "turns GeO₄ groups"}, {"frequency_cm-1": 398, "symmetry": "A2u (∥ c)", "relative_intensity": 34, "raman_active": false, "kinetic_energy": "O 58%, Co 25%, Ge 17%", "motion": "bends GeO₄ groups"}, {"frequency_cm-1": 399, "symmetry": "Eu (⊥ c)", "relative_intensity": 69, "raman_active": false, "kinetic_energy": "O 62%, Co 23%", "motion": "bends GeO₄ groups"}, {"frequency_cm-1": 476, "symmetry": "Eu (⊥ c)", "relative_intensity": 0, "raman_active": false, "kinetic_energy": "O 98%", "motion": "bends GeO₄ groups"}, {"frequency_cm-1": 476, "symmetry": "Eg", "relative_intensity": null, "raman_active": true, "kinetic_energy": "O 87%", "motion": "bends GeO₄ groups"}, {"frequency_cm-1": 488, "symmetry": "A1g", "relative_intensity": null, "raman_active": true, "kinetic_energy": "O 88%", "motion": "bends GeO₄ groups"}, {"frequency_cm-1": 642, "symmetry": "Eg", "relative_intensity": null, "raman_active": true, "kinetic_energy": "O 87%", "motion": "stretches Ge–O antisymmetrically"}, {"frequency_cm-1": 648, "symmetry": "Eu (⊥ c)", "relative_intensity": 100, "raman_active": false, "kinetic_energy": "O 85%", "motion": "stretches Ge–O antisymmetrically"}, {"frequency_cm-1": 652, "symmetry": "A2u (∥ c)", "relative_intensity": 51, "raman_active": false, "kinetic_energy": "O 84%, Ge 15%", "motion": "stretches Ge–O antisymmetrically"}, {"frequency_cm-1": 653, "symmetry": "A1g", "relative_intensity": null, "raman_active": true, "kinetic_energy": "O 86%", "motion": "stretches Ge–O antisymmetrically"}, {"frequency_cm-1": 722, "symmetry": "A2u (∥ c)", "relative_intensity": 0, "raman_active": false, "kinetic_energy": "O 99%", "motion": "stretches Ge–O symmetrically"}, {"frequency_cm-1": 744, "symmetry": "A1g", "relative_intensity": null, "raman_active": true, "kinetic_energy": "O 100%", "motion": "stretches Ge–O symmetrically"}]}, "measured": ["The measured highest Raman-active phonon that isn't an LO mode is 760 cm⁻¹, at 300 K, by Raman scattering, on a polycrystal (Pramanik et al., arXiv:2012.13310, 2020).", "A measured frequency includes anharmonicity, which a harmonic one leaves out, and a mode that the measurement doesn't see can lie higher."], "ground_state": {"method": "r²SCAN+U", "program": "dft", "energy_above_hull_meV_per_atom": 0, "magnetic_order": "antiferromagnetic"}, "notes_on_the_results": {"notes": ["HSE06 gave no electronic permittivity. The hybrid's run starts from a semilocal one with whole bands filled, and that did not reach self-consistency, as can happen where it has no gap. So PBEsol stood in for HSE06, with a U of 3.32 eV on Co. In our tests PBEsol+U's value was 8 to 34% above HSE06's in seven magnets, and 81% in one with a narrow gap, so it doesn't compare well with another crystal's in HSE06.", "The Born charges, as means over directions and each element's atoms, are 2.25 for Co, 3.57 for Ge and −2.02 for O. A line's dipole needn't follow from the mean Born charges, since their principal values run from −2.84 to −1.62 for O. A flat surface's strongest phonon polariton, at which the permittivity is −1, lies at 719 cm⁻¹.", "The remaining notes are on the crystal's structure and ground state.", "The crystal's structure is within 0.1 Å of space group Fd-3m.", "The crystal's relaxation began in space group Fd-3m with 14 atoms in the primitive cell, and didn't keep that symmetry."]}, "run_times": {"this_property": ["r²SCAN+U finite-difference Γ-point phonons with their ground state (28 atoms, 64 k-points, spin-polarised): 2.8 h on 16 vCPUs (AMD EPYC).", "r²SCAN+U single point with Berry-phase polarisation, 51 runs (28 atoms, 5×5×5 k-mesh, spin-polarised): 3.3 to 7.6 min each on 16 vCPUs (AMD EPYC), summing to 4.7 h.", "HSE06 single point (28 atoms, 18 k-points, spin-polarised): 16 min on 16 vCPUs (AMD EPYC).", "HSE06 DFPT permittivity and Born charges with their ground state, with its SCF unconverged, 2 runs (28 atoms, 18 k-points, spin-polarised): 83 s to 3.1 min each on 32 vCPUs (AMD EPYC).", "PBEsol+U single point, 2 runs (28 atoms, 32 k-points, spin-polarised): 19 to 30 s each on 4 vCPUs (AMD EPYC).", "PBEsol+U single point (28 atoms, 160 k-points, spin-polarised): 24 s on 16 vCPUs (AMD EPYC).", "PBEsol+U search for the lowest filling of the orbitals (28 atoms, 15 k-points, spin-polarised, light settings): 2.3 min on 4 vCPUs (AMD EPYC).", "PBEsol+U single point with band energies, 2 runs (28 atoms, 160 k-points, spin-polarised): 29 s (bands at 6 k-points) and 72 s (bands at 80 k-points) on 16 vCPUs (AMD EPYC).", "PBEsol+U DFPT permittivity and Born charges with their ground state (28 atoms, 64 k-points, 64-point k-mesh for the field's response in a reduced basis, spin-polarised): 6.6 min on 16 vCPUs (AMD EPYC).", "Together these used 129 vCPU-hours."]}}